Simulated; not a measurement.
{"series": "A free film of polar orthorhombic (Pmn2₁) HfO2 with (101) faces, at its crystal's own lattice, bare", "what_changes": "the thickness", "about": "These values are gathered from the members' own records, and the series may have further members that aren't given here. A pair of members is compared in the methods that have both. The methods disagree on it if two put it in opposite orders, each by more than any stated margin, and it's otherwise too close to tell if one is within that margin. Signs are counted likewise. A percentage is null where the mean size is within the margin. Agreement between methods doesn't show that they're right.", "quantities": [{"quantity": "the film's energy over the compound's usual crystal, in meV per cation", "methods_and_checks": ["Single points, in VASP unless another code is named, on r²SCAN+rVV10 structures that the learned potential PET-MAD searched, at 0 K with static nuclei. One-shot HSE06 is HSE06's energy and levels on r²SCAN+rVV10's orbitals, without self-consistency. r²SCAN+rVV10's bare surface energies, as means over Wulff shapes, against 17 measured on oxides, nearly all by calorimetry on powders: 28% off on average (our mark is 25%), and 7 are too large in size; the changes between them are 79% off (mark 50%), and 37 of 49 go the right way. This missed our marks. The measurements disagree too: monoclinic ZrO2 has 3.45 J/m² by its heat of solution (Radha et al., 2009), and 1.93 by that of adsorbing water (Drazin and Castro, 2015). r²SCAN+rVV10's shifts of the outer atoms, against 18 from diffraction on TiO2, Al2O3, MgO and ZnO: 64% off on average (our mark is 40%), and 12 are too large in size; 16 of 18 have the right sign. This missed our marks. A search with twice the effort, from another seed, found a lower form, by over 0.02 J/m², in 0 of 40 bare films that keep their phase. The largest gain was 0.00 J/m², or 0% of their mean surface energy. The records give the forms so found, but a film with no such start may have missed as much."], "members": [{"member": "2 layers", "note": "It has left its phase, as it was cut.", "r²SCAN+rVV10": 1431.6, "r²SCAN": 1233.5, "PBEsol": 1179.4, "LDA": 1396.0, "one-shot HSE06": 1092.7, "HSE06": 1088.9}, {"member": "4 layers", "note": "It has left its phase, as it was cut.", "r²SCAN+rVV10": 811.2, "r²SCAN": 706.0, "PBEsol": 680.0, "LDA": 794.7, "one-shot HSE06": 644.0, "HSE06": 642.3}, {"member": "5 layers", "note": "It has left its phase, as it was cut.", "r²SCAN+rVV10": 688.3, "r²SCAN": 601.1, "PBEsol": 580.0, "LDA": 676.5, "one-shot HSE06": 547.0, "HSE06": 545.2}, {"member": "6 layers", "note": "It has left its phase, as it was cut.", "r²SCAN+rVV10": 551.4, "r²SCAN": 479.6, "PBEsol": 462.1, "LDA": 538.1, "one-shot HSE06": 437.0, "HSE06": 435.6}, {"member": "8 layers", "note": "It has left its phase, as it was cut.", "r²SCAN+rVV10": 521.1, "r²SCAN": 470.0, "PBEsol": 450.2, "LDA": 509.0, "one-shot HSE06": 439.6, "HSE06": 438.3}], "agreement": {"margin": 3.0, "all methods": {"on_each_member's_sign": {"agree": 5, "disagree": 0}, "on_each_pair's_order": {"agree": 9, "disagree": 0, "too_close_to_tell": 1}}, "r²SCAN against r²SCAN+rVV10": {"on_each_member's_sign": {"agree": 5, "disagree": 0}, "on_each_pair's_order": {"agree": 10, "disagree": 0}, "mean_difference": -103.0, "mean_absolute_difference_as_percent_of_the_mean_size": 12.8, "mean_absolute_difference_in_changes_between_members_as_percent_of_their_mean_size": 15.7}, "PBEsol against r²SCAN+rVV10": {"on_each_member's_sign": {"agree": 5, "disagree": 0}, "on_each_pair's_order": {"agree": 10, "disagree": 0}, "mean_difference": -130.0, "mean_absolute_difference_as_percent_of_the_mean_size": 16.3, "mean_absolute_difference_in_changes_between_members_as_percent_of_their_mean_size": 19.4}, "LDA against r²SCAN+rVV10": {"on_each_member's_sign": {"agree": 5, "disagree": 0}, "on_each_pair's_order": {"agree": 10, "disagree": 0}, "mean_difference": -17.9, "mean_absolute_difference_as_percent_of_the_mean_size": 2.2, "mean_absolute_difference_in_changes_between_members_as_percent_of_their_mean_size": 2.5}, "one-shot HSE06 against r²SCAN+rVV10": {"on_each_member's_sign": {"agree": 5, "disagree": 0}, "on_each_pair's_order": {"agree": 9, "disagree": 0, "too_close_to_tell": 1}, "mean_difference": -169.0, "mean_absolute_difference_as_percent_of_the_mean_size": 21.1, "mean_absolute_difference_in_changes_between_members_as_percent_of_their_mean_size": 27.3}, "HSE06 against r²SCAN+rVV10": {"on_each_member's_sign": {"agree": 5, "disagree": 0}, "on_each_pair's_order": {"agree": 9, "disagree": 0, "too_close_to_tell": 1}, "mean_difference": -171.0, "mean_absolute_difference_as_percent_of_the_mean_size": 21.3, "mean_absolute_difference_in_changes_between_members_as_percent_of_their_mean_size": 27.5}}}, {"quantity": "the film's gap, in eV", "methods_and_checks": ["Single points, in VASP unless another code is named, on r²SCAN+rVV10 structures that the learned potential PET-MAD searched, at 0 K with static nuclei. One-shot HSE06 is HSE06's energy and levels on r²SCAN+rVV10's orbitals, without self-consistency. The crystals' ionisation energies in HSE06, one-shot or self-consistent, against 9 from photoemission on oxides and GaN: 7% off on average (our mark is 10%), and 3 are too large in size; the changes between them are 71% off (mark 50%), and 24 of 27 go the right way. This missed our marks. A search with twice the effort, from another seed, found a lower form, by over 0.02 J/m², in 0 of 40 bare films that keep their phase. The largest gain was 0.00 J/m², or 0% of their mean surface energy. The records give the forms so found, but a film with no such start may have missed as much. One-shot gaps are wider than self-consistent ones by 10% in TiO2, 32% in CeO2, and within 5% of them in our other compounds that had both."], "members": [{"member": "2 layers", "note": "It has left its phase, as it was cut.", "r²SCAN+rVV10": 4.78, "one-shot HSE06": 6.03, "HSE06": 5.91}, {"member": "4 layers", "note": "It has left its phase, as it was cut.", "r²SCAN+rVV10": 4.2, "one-shot HSE06": 5.41, "HSE06": 5.28}, {"member": "5 layers", "note": "It has left its phase, as it was cut.", "r²SCAN+rVV10": 4.21, "one-shot HSE06": 5.43, "HSE06": 5.31}, {"member": "6 layers", "note": "It has left its phase, as it was cut.", "r²SCAN+rVV10": 4.16, "one-shot HSE06": 5.38, "HSE06": 5.25}, {"member": "8 layers", "note": "It has left its phase, as it was cut.", "r²SCAN+rVV10": 4.22, "one-shot HSE06": 5.48, "HSE06": 5.33}], "agreement": {"margin": 0.05, "all methods": {"on_each_member's_sign": {"agree": 5, "disagree": 0}, "on_each_pair's_order": {"agree": 5, "disagree": 0, "too_close_to_tell": 5}}, "one-shot HSE06 against r²SCAN+rVV10": {"on_each_member's_sign": {"agree": 5, "disagree": 0}, "on_each_pair's_order": {"agree": 5, "disagree": 0, "too_close_to_tell": 5}, "mean_difference": 1.23, "mean_absolute_difference_as_percent_of_the_mean_size": 28.6, "mean_absolute_difference_in_changes_between_members_as_percent_of_their_mean_size": 10.3}, "HSE06 against r²SCAN+rVV10": {"on_each_member's_sign": {"agree": 5, "disagree": 0}, "on_each_pair's_order": {"agree": 5, "disagree": 0, "too_close_to_tell": 5}, "mean_difference": 1.1, "mean_absolute_difference_as_percent_of_the_mean_size": 25.5, "mean_absolute_difference_in_changes_between_members_as_percent_of_their_mean_size": 9.5}}}, {"quantity": "the vacuum's level beside the polarisation's negative face, over that beside its positive one, in eV", "methods_and_checks": ["Single points, in VASP unless another code is named, on r²SCAN+rVV10 structures that the learned potential PET-MAD searched, at 0 K with static nuclei. One-shot HSE06 is HSE06's energy and levels on r²SCAN+rVV10's orbitals, without self-consistency. It hasn't been checked against measurements. A search with twice the effort, from another seed, found a lower form, by over 0.02 J/m², in 0 of 40 bare films that keep their phase. The largest gain was 0.00 J/m², or 0% of their mean surface energy. The records give the forms so found, but a film with no such start may have missed as much."], "members": [{"member": "2 layers", "note": "It has left its phase, as it was cut.", "r²SCAN+rVV10": 0.0, "r²SCAN": 0.0, "PBEsol": 0.0, "LDA": 0.0}, {"member": "4 layers", "note": "It has left its phase, as it was cut.", "r²SCAN+rVV10": 0.0, "r²SCAN": 0.0, "PBEsol": 0.0, "LDA": 0.0}, {"member": "5 layers", "note": "It has left its phase, as it was cut.", "r²SCAN+rVV10": 0.04, "r²SCAN": 0.04, "PBEsol": 0.04, "LDA": 0.04}, {"member": "6 layers", "note": "It has left its phase, as it was cut.", "r²SCAN+rVV10": 0.0, "r²SCAN": 0.0, "PBEsol": 0.0, "LDA": 0.0}, {"member": "8 layers", "note": "It has left its phase, as it was cut.", "r²SCAN+rVV10": -0.09, "r²SCAN": -0.09, "PBEsol": -0.06, "LDA": -0.05}], "agreement": {"margin": 0.05, "all methods": {"on_each_member's_sign": {"agree": 0, "disagree": 0, "too_close_to_tell": 5}, "on_each_pair's_order": {"agree": 1, "disagree": 0, "too_close_to_tell": 9}}, "r²SCAN against r²SCAN+rVV10": {"on_each_member's_sign": {"agree": 1, "disagree": 0, "too_close_to_tell": 4}, "on_each_pair's_order": {"agree": 4, "disagree": 0, "too_close_to_tell": 6}, "mean_difference": 0.0, "mean_absolute_difference_as_percent_of_the_mean_size": null, "mean_absolute_difference_in_changes_between_members_as_percent_of_their_mean_size": 0.0}, "PBEsol against r²SCAN+rVV10": {"on_each_member's_sign": {"agree": 1, "disagree": 0, "too_close_to_tell": 4}, "on_each_pair's_order": {"agree": 4, "disagree": 0, "too_close_to_tell": 6}, "mean_difference": 0.006, "mean_absolute_difference_as_percent_of_the_mean_size": null, "mean_absolute_difference_in_changes_between_members_as_percent_of_their_mean_size": 23.1}, "LDA against r²SCAN+rVV10": {"on_each_member's_sign": {"agree": 0, "disagree": 0, "too_close_to_tell": 5}, "on_each_pair's_order": {"agree": 1, "disagree": 0, "too_close_to_tell": 9}, "mean_difference": 0.008, "mean_absolute_difference_as_percent_of_the_mean_size": null, "mean_absolute_difference_in_changes_between_members_as_percent_of_their_mean_size": 30.8}}}]}